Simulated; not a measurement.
{"formula": "TlPbIrO4", "space_group": "Imma", "property": "electric field gradients and quadrupole couplings", "method": {"name": "r²SCAN", "program": "dft", "known_error": "These runs use's own PAW data, which differ from the ground state's."}, "notes": ["The gradients are for atoms at rest. Vzz is the tensor's principal value of largest size. A coupling is the size of eQVzz/h, for the isotope's tabulated quadrupole moment Q (Stone, IAEA, INDC(NDS)-0833, 2021). A site's number counts its element's sites in the structure's order.", "Spin–orbit coupling is left out, which can move the gradients at and beside Tl, Pb and Ir. In our tests it moved some heavy elements' by next to nothing, and Bi's in Bi₂Se₃ by over half.", "We haven't compared a gradient at Tl and Pb with measurement, so the known error doesn't cover it."], "caution": "Some of these results are doubtful; see the notes after them.", "structure": {"cell": {"a": 6.35, "b": 7.53, "c": 9.365}, "sites": [["Tl", "4e", 0, 0.25, 0.644], ["Pb", "4a", 0, 0, 0], ["Ir", "4c", 0.25, 0.25, 0.25], ["O", "8h", 0, 0.0856, 0.2465], ["O", "8i", 0.2357, 0.25, 0.0398]], "relaxed_in": "r²SCAN", "starting_structure": "a calculated one from the Alexandria database"}, "values": {"sites": {"Tl": {"Vzz_1e21_V_per_m2": -17.4, "asymmetry": 0.91}, "Pb": {"Vzz_1e21_V_per_m2": -31.6, "asymmetry": 0.28}, "Ir": {"Vzz_1e21_V_per_m2": -7.16, "asymmetry": 0.41, "Vzz_axis": "along a", "isotope": "191Ir", "quadrupole_coupling_size_MHz": 141, "highest_NQR_line_MHz": 72.7}, "O1": {"Vzz_1e21_V_per_m2": -4.6, "asymmetry": 0.9, "isotope": "17O", "quadrupole_coupling_size_MHz": 2.85, "highest_NQR_line_MHz": 0.765}, "O2": {"Vzz_1e21_V_per_m2": -4.89, "asymmetry": 0.71, "isotope": "17O", "quadrupole_coupling_size_MHz": 3.03, "highest_NQR_line_MHz": 0.84}}}, "ground_state": {"method": "r²SCAN", "program": "dft", "energy_above_hull_meV_per_atom": 90, "magnetic_order": "none"}, "notes_on_the_results": {"notes": ["By Löwdin's projections in the DFT code, Ir's d orbitals hold 7.01 electrons, and dxy + dx²−y² − (dxz + dyz)/2 − dz² is +0.13, with z along the axis of Vzz. These counts move charge from anions to cations, so they compare only between sites with like neighbours, and to about 0.03 electron. A positive imbalance makes Vzz more positive, but uneven p orbitals, which aren't counted, often outweigh it.", "The gradient at Ir is less sure than the known error says.", "At Tl, Pb, O1 and O2, a coarser mesh of k-points may change the gradient by up to a quarter, or by 0.04 × 10²¹ V/m² where it is small.", "Where the asymmetry is near 1, Vzz's sign and axis say little.", "The remaining notes are on the crystal's structure and ground state.", "The ground state's bands, in r²SCAN, touch or overlap only slightly, and that functional can close a real gap."]}, "run_times": {"this_property": ["r²SCAN single point with electric field gradients (14 atoms, 10×10×10 k-mesh): 2.2 min on 4 vCPUs (Intel Xeon).", "r²SCAN single point with electric field gradients on a coarser k-mesh as a check (14 atoms, 384 k-points): 40 s on 4 vCPUs (Intel Xeon).", "r²SCAN single point (14 atoms, 384 k-points): 11 s on 16 vCPUs (Intel Xeon).", "Together these used 14 vCPU-minutes."]}}